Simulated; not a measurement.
{"material": "amorphous Ge₆Te₆₀Se₃₄", "nominal_atomic_percent": {"Ge": 6.0, "Se": 34.0, "Te": 60.0}, "how_its_cells_were_made": "A learned potential (a NEP) cooled 6 melts of about 100 atoms (starting temperature 1200 K) at 0.7 K/ps, under 0.3 GPa, and another, PET-MAD, annealed them. VASP, in r²SCAN+rVV10 without spin, then relaxed each glass's atoms and volume at 0 K. The melts were cooled under a load, which was chosen to bring six trial glasses near their measured densities. So fast a quench leaves more disorder than a real glass has, and the composition may really crystallise or unmix.", "cell": "Number 6 of 6. One cell's values scatter about the glass's.", "atoms_in_the_cell": {"Ge": 6, "Se": 34, "Te": 60}, "structure": {"method": "A learned potential's quench, last relaxed in r²SCAN+rVV10 by our DFT code.", "cubic_cell_side_angstrom": 15.146, "positions_angstrom": {"Ge": [[7.18, 3.52, 0.91], [1.68, 0.52, 14.07], [5.74, 0.67, 2.48], [0.86, 8.62, 7.08], [4.08, 1.75, 9.48], [5.34, 3.17, 4.02]], "Se": [[5.74, 4.81, 2.33], [10.5, 6.25, 6.01], [8.96, 10.66, 0.57], [4.91, 0.56, 11.36], [7.04, 13.28, 4.52], [11.88, 4.62, 14.62], [4.88, 4.34, 6.02], [9.25, 3.27, 2.05], [12.99, 6.87, 12.06], [3.69, 1.64, 3.3], [0.85, 1.27, 1.02], [6.23, 1.44, 0.27], [2.47, 6.85, 7.02], [0.58, 9.54, 9.26], [1.59, 13.19, 3.43], [9.34, 0.26, 7.57], [5.49, 1.17, 7.63], [5.96, 13.45, 2.43], [5.65, 8.33, 9.35], [2.37, 4.13, 0.55], [7.32, 5.79, 10.73], [12.72, 1.35, 13.74], [3.48, 14.14, 14.68], [1.58, 10.39, 5.66], [8.93, 11.28, 13.46], [3.96, 13.53, 5.68], [14.3, 3.46, 11.15], [7.82, 4.78, 14.23], [12.94, 14.06, 6.15], [8.72, 5.21, 4.96], [7.15, 1.63, 4.16], [2.5, 2.43, 12.85], [15.01, 10.35, 12.56], [14.0, 7.53, 6.49]], "Te": [[13.19, 9.7, 4.55], [12.54, 12.74, 9.99], [1.91, 13.92, 10.84], [5.91, 4.21, 12.26], [7.33, 1.5, 11.1], [12.63, 12.02, 3.08], [10.35, 2.37, 15.03], [14.41, 12.92, 7.94], [13.11, 1.41, 6.7], [6.01, 9.13, 0.6], [0.75, 5.13, 6.02], [5.41, 8.45, 13.18], [9.54, 9.12, 3.94], [9.47, 7.44, 8.14], [5.14, 13.81, 7.87], [15.0, 14.61, 12.54], [7.84, 7.12, 3.23], [11.33, 10.28, 9.62], [11.57, 0.26, 1.35], [4.11, 4.3, 9.87], [12.89, 3.25, 2.78], [7.29, 13.22, 13.06], [11.15, 0.31, 11.98], [8.42, 9.67, 6.78], [9.44, 7.99, 13.63], [9.74, 6.21, 11.54], [3.51, 9.79, 1.76], [5.34, 11.92, 11.67], [12.56, 9.36, 12.67], [5.51, 7.73, 4.82], [5.19, 10.28, 3.95], [14.71, 2.22, 4.61], [1.69, 0.81, 8.93], [0.52, 4.0, 13.34], [8.75, 2.69, 7.6], [3.88, 6.19, 13.76], [12.79, 5.92, 3.36], [15.02, 14.19, 1.88], [13.45, 7.1, 9.46], [9.47, 12.78, 3.91], [1.5, 14.37, 5.81], [14.59, 6.8, 1.33], [8.53, 14.4, 9.88], [7.8, 9.67, 9.77], [2.67, 3.09, 6.37], [12.58, 12.37, 13.99], [1.73, 5.64, 2.42], [1.9, 8.04, 14.76], [2.6, 11.24, 9.05], [0.62, 9.17, 3.6], [11.79, 10.69, 0.79], [10.56, 0.18, 3.93], [4.42, 9.73, 7.62], [10.98, 3.76, 8.85], [1.43, 8.44, 12.05], [3.2, 11.92, 13.52], [0.32, 5.12, 9.63], [10.43, 11.55, 7.2], [10.87, 6.58, 0.6], [10.31, 2.88, 11.39]]}}, "density": {"method": "The volume that VASP's r²SCAN+rVV10 gave after the learned potential's quench.", "known_error": "It was about 4% under the measured density in 32 chalcogenide glasses and films.", "g_per_cm3": 5.15}, "thermal_conductivity": {"method": "Calculated by the harmonic theory of Allen and Feldman, in r²SCAN+rVV10 without spin, by our plane-wave PAW DFT code. That relaxed the cell's atoms again at its volume, to 0.003 eV/Å, and found its force constants by perturbation theory, at 300 eV and Γ. They were interpolated to 4×4×4 wavevectors. The long-ranged forces of the Born charges are left out in this cell, where the filled and empty levels at that k-point, which may be a defect's, lie within 0.5 eV, and the levels there are smeared by 0.05 eV. A mode's diffusivity sums its couplings to the others by the heat flux, and we gave that sum's delta function a Gaussian's standard deviation of 0.27 meV, which is four spacings of the lower half of the modes. The modes have Bose–Einstein statistics, and the structure is frozen at every temperature. Anharmonicity, the long free paths of sound waves, any electrons' heat and a film's interfaces are left out.", "known_error": "It usually reads low, and it failed its check on changes. For about 35 chalcogenide glasses and films at room temperature, it gave a median of about 0.75 of the measured value, and 0.6 to 1.15 for eight in ten. Most bulk selenides read about 0.7, as did Ge₂Sb₂Te₅, the best-measured film, while one laboratory's films and two Te-rich glasses mostly read high. It followed the changes among bulk Ge–Ga–Se glasses, but among like tellurides it did worse than assuming none. Other temperatures are unchecked, and many such glasses soften or crystallise below 600 K.", "at_300_k_w_per_m_k": 0.123, "along_x_y_and_z_at_300_k_w_per_m_k": [0.128, 0.112, 0.129], "by_temperature_w_per_m_k": {"100 K": 0.118, "150 K": 0.121, "200 K": 0.122, "250 K": 0.123, "300 K": 0.123, "400 K": 0.124, "500 K": 0.124, "600 K": 0.124}}, "run_times": ["r²SCAN+rVV10 relaxation, perturbation theory and Allen–Feldman sums in our DFT code (100 atoms): 3,599 s on 16 vCPUs (AMD EPYC)."]}